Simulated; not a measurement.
{"formula": "Nb4N3", "space_group": "I4/mmm", "property": "vacancy", "of": {"defect": "Nb vacancy", "site": ["Nb", "4e", 0, 0, 0.2596], "charge": 0}, "method": {"name": "r²SCAN supercell, relaxed in a fixed cell", "program": "dft", "known_error": "In 25 pure metals the vacancy's energy was 0.3 eV from the measured one on average and up to 1.1 eV off; no alloy or metallic compound was checked, and of magnetic compounds only two oxides, whose O vacancies were 0.3 and 0.9 eV too high."}, "notes": ["It is in a supercell of 70 atoms that repeats every 9.7 Å.", "In the compound the chemical potential of Nb is at most its element's, and wherever it is lower, the vacancy costs less by as much.", "An element's sites are numbered in the order in which the structure lists them."], "structure": {"cell": {"a": 4.397, "c": 8.61}, "sites": [["Nb", "4c", 0, 0.5, 0], ["Nb", "4e", 0, 0, 0.2596], ["N", "2a", 0, 0, 0], ["N", "4d", 0, 0.5, 0.25]], "relaxed_in": "r²SCAN", "starting_structure": "a calculated one from the Materials Project"}, "values": {"formation_energy_with_its_atom_put_in_its_element_eV": 1.71, "the_same_with_no_atom_moved_eV": 2.22, "element_as": "bcc Nb (space group Im-3m)", "change_of_net_moment_muB": 0.0}, "ground_state": {"method": "r²SCAN", "program": "dft", "energy_above_hull_meV_per_atom": 80, "magnetic_order": "none"}, "notes_on_the_results": {"notes": ["Of the sites that DFT relaxed, the cheapest is Nb2.", "Relaxing moves the nearest atoms: 5 N by 0.03 Å outwards on average.", "A learned potential (PET-OMat) gave DFT its first guesses, and found no other low minimum by pushing the atoms around this vacancy. Also relaxed: Nb1, 0.73 eV higher (its largest move is Nb's 0.13 Å). That comparison is only on the relaxation's coarser k-points."]}, "run_times": {"this_property": ["The learned potential PET-OMat, relaxations of a supercell with a vacancy (69 atoms, 2 defect positions): 36 s on 16 vCPUs (AMD EPYC).", "r²SCAN relaxation in a fixed cell, 3 runs (3×3×3 k-mesh): from 56 s (69 atoms, 6 steps) to 95 s (70 atoms, 5 steps) on 16 vCPUs (AMD EPYC), summing to 3.9 min.", "r²SCAN single point, 8 runs: from 26 s (69 atoms, 3×3×3 k-mesh) to 4.3 min (69 atoms, 180 k-points) on 16 vCPUs (AMD EPYC), summing to 12 min.", "r²SCAN single point (7 atoms, 270 k-points): 10 s on 4 vCPUs (AMD EPYC).", "Together these used 4.5 vCPU-hours.", "Its runs, timed or not, include those on the perfect crystal, but not any shared ones behind its element's energy."]}}